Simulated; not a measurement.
{"formula": "Co2MnGe", "space_group": "Fm-3m", "property": "relaxed structure and ground state", "method": {"name": "revPBE+D3", "program": "dft", "in_general": "The crystal is relaxed with density functional theory in a plane-wave PAW code, using revPBE+D3, with spin. That is revPBE, a GGA functional, with the D3(BJ) correction for dispersion forces. DFT starts from a learned potential's guess (PET-MAD or PET-OMat) where that lies near the starting structure, and from the starting structure too where the guess goes far. A few collinear magnetic orders are tried wherever a moment survives, and the relaxation keeps the starting symmetry unless such an order lowers it. All this is at 0 K, for perfectly ordered crystals, without zero-point energy, spin–orbit coupling or a Hubbard U."}, "structure": {"cell": {"a": 5.658}, "sites": [["Co", "8c", 0.25, 0.25, 0.25], ["Mn", "4a", 0, 0, 0], ["Ge", "4b", 0.5, 0.5, 0.5]], "relaxed_in": "revPBE+D3", "starting_structure": "a calculated one from the Materials Project", "before_relaxation": {"space_group": "Fm-3m", "cell": {"a": 5.686}, "sites": [["Co", "8c", 0.25, 0.25, 0.25], ["Mn", "4a", 0, 0, 0], ["Ge", "4b", 0.5, 0.5, 0.5]]}}, "values": {"volume_Å3_per_atom": 11.32, "density_g_per_cm3": 9.0, "formation_energy_eV_per_atom": -0.336, "band_gap_eV": 0.0, "magnetic_order": "ferromagnetic", "net_spin_moment_μB_per_formula_unit": 5.0, "largest_atomic_spin_moment_μB": 2.94}, "notes_on_the_results": {"notes": ["Relaxed Co₂MnGe: space group Fm-3m, 4 atoms in the primitive cell, 11.32 Å³ per atom, 9.00 g/cm³", "Neighbours: Co has 4 Mn at 2.45 Å, 4 Ge at 2.45 Å and 6 Co at 2.83 Å. Mn has 8 Co at 2.45 Å and 6 Ge at 2.83 Å. Ge has 8 Co at 2.45 Å and 6 Mn at 2.83 Å.", "Formation energy: −0.336 eV per atom, from ferromagnetic hcp Co (space group P6_3/mmc), antiferromagnetic γ-Mn (space group I4/mmm, not its usual form) and Ge (space group Fd-3m).", "Magnetism: ferromagnetic, with a net moment of 5.00 μB per formula unit (μ₀M = 1.287 T). The moments within atomic spheres, whose radii are about 0.4 of each atom's shortest bond and so grow with it, are Co 1.04, Mn 2.94, Ge −0.03 μB.", "This is the lowest state found from nine collinear starts. On the structure relaxed from parallel spins, rougher runs with fewer k-points give the states these energies in meV per Co or Mn atom, by the share of pairs that are opposed: parallel, 0; 1/4 of Co–Mn at 2.45 Å, 1/3 of Co–Co at 2.83 Å and half of Mn–Mn at 4.00 Å, +117; 1/4 of Co–Mn at 2.45 Å, half of Co–Co at 2.83 Å and half of Mn–Mn at 4.00 Å (0.7 μB on Co), +142. With each relaxed and with the full k-points, the best other state of this shape lies 139 meV per Co or Mn atom higher. One opposed order ends in a cell of another shape, which differs from this one by a strain of up to 15%, and lies 96 meV per Co or Mn atom above this state. That isn't a coupling of the spins, and isn't counted as one. An order that turns over less often, as with two layers up and two down, or unevenly, as with one spin in four, lies closer to parallel spins, at +117 meV per Co or Mn atom in the rougher runs, but isn't counted as the best other state. The list leaves out further states, from +144 up.", "Band gap (revPBE+D3): none, so it is a metal. The density of states at the Fermi level, averaged over about 0.1 eV, is 0.31 per eV per atom. Its spin polarisation is 100%, in favour of the majority spin. It is a half-metal: the minority spin has a gap of 0.64 eV, with the Fermi level 0.14 eV above the gap's lower edge."]}, "run_times": {"this_calculation": ["revPBE+D3 single point, 10 runs: from 2 s (4 atoms, 9×9×9 k-mesh, light settings) to 41 s (8 atoms, 1,323 k-points, spin-polarised) on 4 vCPUs, summing to 1.7 min.", "revPBE+D3 relaxation, 5 runs (spin-polarised): from 11 s (4 atoms, 17×17×17 k-mesh, 5 steps) to 99 s (8 atoms, 392 k-points, 10 steps) on 4 vCPUs, summing to 3.9 min.", "revPBE+D3 relaxation, 2 runs (8 atoms, spin-polarised): 11 s (500 k-points, 6 steps) and 19 s (392 k-points, 8 steps) on 16 vCPUs.", "revPBE+D3 single point, 3 runs (spin-polarised, light settings): from 4 s (4 atoms, 9×9×9 k-mesh) to 11 s (8 atoms, 512 k-points) on 4 vCPUs (AMD EPYC), summing to 24 s.", "revPBE+D3 single point (16 atoms, 256 k-points, spin-polarised, light settings): 14 s on 16 vCPUs (AMD EPYC).", "revPBE+D3 single point with band energies, 2 runs (4 atoms, 17×17×17 k-mesh, spin-polarised): 19 s (bands at 5 k-points) and 29 s (bands at 145 k-points) on 4 vCPUs (Intel Xeon).", "s-dftd3, D3 dispersion energies at several volumes (4 atoms): 2 s on 4 vCPUs (AMD EPYC).", "Together these used 39 vCPU-minutes."]}}